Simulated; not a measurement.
{"formula": "Sr2CuAuSb2", "space_group": "P-6m2", "property": "optical response and colour of a metal", "method": {"name": "r²SCAN+rVV10", "program": "dft", "known_error": "In our tests on 21 metals, its reflectance near 633 nm missed the measured one by 4 percentage points in the median, but by 19 to 28 in copper, TiN and AuAl₂, and in an earlier test by 38 in VN."}, "notes": ["The spectrum is that of independent particles, without local fields or spin–orbit coupling. The free electrons' damping isn't calculated, but taken as 0.1 eV. The transitions between bands are smeared by 0.1 eV, and their lifetimes, which would smooth peaks and dips, are left out.", "A reflectance is a flat surface's at normal incidence, and the colour is that of its mirror reflection in daylight. They and ε are means over polarisations. The film is free-standing and has that mean ε, and the sunlight is AM1.5G. The sphere is far smaller than the wavelength, and a value for a range is a mean over photon energy."], "caution": "Some of these results are doubtful; see the notes after them.", "structure": {"cell": {"a": 4.615, "c": 8.723}, "sites": [["Sr", "2g", 0, 0, 0.2485], ["Cu", "1c", "1/3", "2/3", 0], ["Au", "1f", "2/3", "1/3", 0.5], ["Sb", "1d", "1/3", "2/3", 0.5], ["Sb", "1e", "2/3", "1/3", 0]], "relaxed_in": "r²SCAN+rVV10", "starting_structure": "a calculated one from the Open Quantum Materials Database"}, "values": {"unscreened_plasma_energy_of_free_electrons_eV": null, "polarisation_of_plasmon_and_onset": "none, as they are those of the mean ε", "lowest_plasmon_eV": null, "interband_onset_eV": null, "reflectance_percent": {"450 nm": 49, "550 nm": 53, "633 nm": 52, "650 nm": 51}, "permittivity_at_633_nm": {"ε1": 24, "ε2": 21}, "interband_ε2": {"0.5 eV": 6.1, "0.75 eV": 3.8, "1 eV": 4.0, "1.25 eV": 4.1, "1.5 eV": 4.5, "2 eV": 23, "3 eV": 9.8, "5 eV": 5.5}, "colour_CIELAB": {"L*": 77, "a*": -2, "b*": 3, "C*": 4}, "sunlight_absorbed_by_an_opaque_piece_percent": 57, "daylight_through_a_10_nm_film_percent": 17, "width_of_hyperbolic_range_eV": 0.0, "absorption_of_a_small_sphere_in_water_um2_per_um3": {"400 to 700 nm": 13, "700 to 1350 nm": 1.2}, "mean_interband_ε2_from_800_to_2500_nm": 4.2}, "ground_state": {"method": "r²SCAN+rVV10", "program": "dft", "energy_above_hull_meV_per_atom": 14, "magnetic_order": "none"}, "notes_on_the_results": {"notes": ["In this method it is a semimetal, whose few free carriers depend on how the Fermi level is smeared. Their plasma energy comes out about 0.6 eV (0.7 across c and 0.2 along c), which is too rough to count as a value, and the plasmon gets none either.", "Up to 8 eV, the mean ε₂ of the transitions between bands has a local peak of 25 at 2.3 eV. It is already over 1 at 0.3 eV, the lowest energy that is looked at, so no onset is given.", "The absorption of a small sphere of it in water has no strong, clear peak between 0.5 and 5 eV, but rises to 65 μm² per μm³ by 5 eV. The sphere's plasmon needs ε₁ near −3.5 and a small ε₂.", "From 4.05 eV to 7.06 eV, ε₁ is negative for one polarisation and positive for another, and that is the widest of several such stretches. But to count as hyperbolic it has to be larger in size than ε₂ in both, and no such range is 0.05 eV wide. Within that stretch it comes nearest at 4.80 eV, where ε is −2.6 + 7.1i across c and 2.8 + 4.0i along c.", "The remaining notes are on the crystal's structure and ground state.", "The crystal's relaxation began in space group P3m1 with 6 atoms in the primitive cell, and ended within 0.03 Å of the higher symmetry of space group P-6m2.", "The ground state's bands, in r²SCAN+rVV10, touch or overlap only slightly, and that functional can close a real gap."]}, "run_times": {"this_property": ["r²SCAN+rVV10 single point with independent-particle optics (6 atoms, 450 k-points, 55 empty bands, k·p interpolation between the k-points): 15 min on 4 vCPUs (AMD EPYC)."]}}